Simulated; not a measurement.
{"formula": "CaTaO2N", "space_group": "Pmc2_1", "property": "relaxed structure and ground state", "method": {"name": "r²SCAN0", "program": "dft", "in_general": "The crystal is relaxed with density functional theory in a plane-wave PAW code, using r²SCAN0, a hybrid of r²SCAN with a quarter of exact exchange, with spin. DFT starts from a learned potential's guess (PET-MAD or PET-OMat) where that lies near the starting structure, and from the starting structure too where the guess goes far. A few collinear magnetic orders are tried wherever a moment survives, and the relaxation keeps the starting symmetry unless such an order lowers it. All this is at 0 K, for perfectly ordered crystals, without zero-point energy, spin–orbit coupling, a Hubbard U or long-range dispersion forces. Here r²SCAN relaxes each crystal first and searches its magnetic orders. r²SCAN0 then relaxes it again on a coarser k-mesh, and its energy is corrected to the usual mesh by the change that r²SCAN shows between the two. In HSE06, where we tested it, that leaves an error of about 2 meV per atom in an insulator, and up to 20 in a metal. Where both functionals give a crystal no moments and a gap of over 0.15 eV, and r²SCAN shows that the coarser mesh displaces its structure, that is corrected in the same way.", "caveats": ["Here k is in the reciprocal axes of the conventional cell. r²SCAN0 is meant for wide gaps. In our tests, those that it put under 5 eV were 0.8 eV too wide on average.", "The real crystal has O and N mixed. This is an ordered model of it."]}, "values": {"volume_Å3_per_atom": 12.13, "density_g_per_cm3": 7.31, "formation_energy_eV_per_atom": -2.694, "band_gap_eV": 3.71, "least_direct_gap_eV": 3.78, "magnetic_order": "none"}, "structure": {"cell": {"a": 7.756, "b": 5.543, "c": 5.643}, "sites": [["Ca", "2a", 0, 0.2376, 0], ["Ca", "2b", 0.5, 0.2559, 0.0773], ["Ta", "4c", 0.2543, 0.264, 0.5441], ["O", "2a", 0, 0.3254, 0.5406], ["O", "2b", 0.5, 0.1549, 0.498], ["O", "4c", 0.2053, 0.0376, 0.2297], ["N", "4c", 0.2938, 0.4646, 0.8095]], "relaxed_in": "r²SCAN0", "starting_structure": "a calculated one from the Materials Project", "before_relaxation": {"space_group": "Pmc2_1", "cell": {"a": 7.858, "b": 5.597, "c": 5.715}, "sites": [["Ca", "2a", 0, 0.2321, 0], ["Ca", "2b", 0.5, 0.2577, 0.0868], ["Ta", "4c", 0.2541, 0.2654, 0.5494], ["O", "2a", 0, 0.332, 0.5555], ["O", "2b", 0.5, 0.1533, 0.5084], ["O", "4c", 0.202, 0.0376, 0.2414], ["N", "4c", 0.296, 0.4643, 0.8212]]}}, "notes_on_the_results": {"notes": ["Relaxed CaTaO₂N: space group Pmc2_1, 20 atoms in the primitive cell, 12.13 Å³ per atom, 7.31 g/cm³", "Neighbours: Ca1 has 8 O (6 at 2.33 to 2.68 and 2 at 3.09 to 3.13 Å) and 2 N at 2.82 Å [2 more N at 3.31 Å]. Ca2 has 4 O (1 at 2.32, 1 at 2.44 and 2 at 2.73 Å) and 4 N (2 at 2.49 and 2 at 2.58 Å) [2 more O at 3.30 to 3.32 Å]. Ta has 2 N at 1.89 and 2.03 Å and 4 O at 2.00 to 2.21 Å [TaN₂O₄ octahedron, uneven bonds, angles 84 to 97°]. O1 has 2 Ta at 2.00 Å (160° apart) and 4 Ca (2 at 2.43 to 2.64 and 2 at 3.09 to 3.13 Å). O2 has 2 Ta at 2.02 Å (142° apart) and 2 Ca at 2.32 and 2.44 Å. O3 has 2 Ta at 2.01 and 2.21 Å and 3 Ca (1 at 2.33, 1 at 2.68 and 1 at 2.73 Å). N has 2 Ta at 1.89 and 2.03 Å (158° apart) and 3 Ca (1 at 2.49, 1 at 2.58 and 1 at 2.82 Å). The shortest Ca–Ta distance is 3.24 Å, Ta–Ta 3.81 Å and Ca–Ca 3.86 Å.", "Formation energy: −2.694 eV per atom, from fcc Ca (space group Fm-3m), bcc Ta (space group Im-3m), O₂ molecules and N₂ molecules.", "Magnetism: no moments.", "r²SCAN had relaxed the crystal to 12.27 Å³ per atom.", "Band gap (r²SCAN0): 3.71 eV, indirect, from the zone-boundary point k = (0.5, 0, 0) to Γ. The least direct gap is 3.78 eV, at Γ. On this structure r²SCAN's gap is 2.08 eV, and its least direct gap is 2.15 eV. Here k is in the reciprocal axes of the conventional cell. r²SCAN0 is meant for wide gaps. In our tests, those that it put under 5 eV were 0.8 eV too wide on average."]}, "run_times": {"this_calculation": ["The learned potential PET-MAD, first guess at the structure, which DFT may not use (20 atoms): 10 s on 4 vCPUs (AMD EPYC).", "r²SCAN single point, 4 runs (20 atoms): from 8 s (24 k-points) to 37 s (36 k-points, spin-polarised) on 4 vCPUs (AMD EPYC), summing to 1.7 min.", "r²SCAN relaxation (20 atoms, 36 k-points, 7 steps): 21 s on 4 vCPUs (AMD EPYC).", "r²SCAN0 relaxation (20 atoms, 24 k-points, 8 steps): 82 s on 16 vCPUs (AMD EPYC).", "r²SCAN single point with band energies (20 atoms, 36 k-points, bands at 71 k-points): 19 s on 16 vCPUs (AMD EPYC).", "r²SCAN single point with band energies, 2 runs (20 atoms, 36 k-points): 10 s (bands at 6 k-points) and 18 s (bands at 33 k-points) on 4 vCPUs (AMD EPYC).", "r²SCAN0 single point with band energies (20 atoms, 32 k-points, bands at 1 k-point): 35 s on 16 vCPUs (AMD EPYC).", "Together these used 47 vCPU-minutes."]}}